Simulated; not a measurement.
{"formula": "InGeSe", "space_group": "R-3m", "property": "point defect", "of": {"defect": "O on Se's site"}, "method": {"name": "r²SCAN+rVV10 supercell at one k-point, searched from several starting structures in PBEsol, corrected for its size, and set against HSE06's band edges", "program": "VASP 6.6.1, with our DFT code for the band edges and the permittivity, and pydefect 0.10.1 for the correction", "known_error": "This sort of defect wasn't checked systematically, but donors' levels deeper than 0.1 eV were 0.4 eV from measured ones on average, and anion vacancies' 0.6 eV; formation energies were 0.5 eV off for Schottky and Frenkel pairs, nearly all in halides, and a like calculation of neutral oxygen vacancies was 0.8 eV off."}, "notes": ["O₂ is taken as no richer than at 1000 K and 1 bar, and all else is at 0 K.", "An electron that might trap itself beside it wasn't sought. Only the nearest neighbours are listed, so longer bonds may be left out."], "caution": "Some of these results are doubtful; see the notes after them.", "values": {"host_band_gap_eV": 0.75, "stable_charges": [0], "transition_levels": [], "formation_energy_with_fermi_level_at_valence_band_top_eV": {"0": 0.79}, "formation_energy_with_fermi_level_in_mid_gap_eV": 0.79, "growth_for_these_energies": {"favours_the_defect": "most", "chemical_potentials_from_elements_at_0_K_eV": {"O": -3.18, "Se": -1.31}, "in_equilibrium_with": ["the phases into which the crystal would decompose, in its place", "elemental In", "solid InSe from the Materials Project", "solid In₂O₃ from the Materials Project"]}}, "structure": {"cell": {"a": 4.016, "c": 35.146}, "sites": [["In", "6c", 0, 0, 0.2529], ["Ge", "6c", 0, 0, 0.1784], ["Se", "6c", 0, 0, 0.3779]], "relaxed_in": "r²SCAN+rVV10", "starting_structure": "a calculated one from the Alexandria database"}, "ground_state": {"method": "r²SCAN+rVV10", "program": "our DFT code", "energy_above_hull_meV_per_atom": 6, "magnetic_order": "none"}, "notes_on_the_results": {"notes": ["Charges from +2 to −2 were calculated, in a supercell of 48 atoms whose images lie 10.6 Å apart. There, at one mean-value k-point, away from Γ, VASP relaxed 17 defect structures with PBEsol, and then, with r²SCAN+rVV10, the best at each charge that the defect held. A relaxation stops, often at its first step in the second functional, once it is predicted to gain under 4 meV more in the first or 8 meV in the second, and that gain is counted. One that runs out of steps may have up to 50 meV left. The size correction (after Kumagai and Oba) uses a static permittivity of 8.6 to 12.0 by axis, from our DFT code's perturbation theory with r²SCAN. That functional gives this crystal a direct gap of only 0.43 eV, so the permittivity is a rough one, from a coarse k-mesh that avoids the points of high symmetry.", "Aligned by the mean electrostatic potential, HSE06's valence-band top lies 0.15 eV below r²SCAN+rVV10's, and its conduction-band bottom 0.19 eV above r²SCAN+rVV10's, whose gap is 0.41 eV with the supercell's settings. Unless it is said below, a deep level stays put while those edges move, so its depth changes by that edge's shift.", "The defect is neutral at every Fermi level, with no level in the gap.", "At a charge of 0, it has 3 In at 2.17 Å, where Se had 3 In at 2.64 Å, and lies 0.8 Å off the site.", "These energies put the crystal 6 meV per atom above its competing phases of other formulas, which is within the functional's error, so it is taken as level with them, which narrows the chemical potentials' range or fixes them.", "These numbers aren't settled, and are only for information. With the Fermi level at the valence-band top, the formation energy came out at 5.02 eV at a charge of +2.", "The remaining notes are on the crystal's structure and ground state.", "In r²SCAN+rVV10, a gap as narrow as this crystal's is often half the real one, or less."]}, "run_times": {"this_property": ["Our DFT code, r²SCAN single point, 2 runs (6 atoms): 4 s (100 k-points) and 13 s (338 k-points) on 4 vCPUs.", "Our DFT code, r²SCAN single point with band energies, 3 runs (6 atoms): from 6 s (98 k-points, bands at 4 k-points) to 8 s (169 k-points, bands at 88 k-points) on 4 vCPUs, summing to 21 s.", "Our DFT code, HSE06 single point (6 atoms, 98 k-points): 21 s on 16 vCPUs (AMD EPYC).", "Our DFT code, r²SCAN DFPT permittivity and Born charges with their ground state (6 atoms, 64 k-points): 5.1 min on 4 vCPUs (AMD EPYC).", "Our DFT code, r²SCAN DFPT Γ-point phonons with their ground state (6 atoms, 64 k-points): 9.5 min on 4 vCPUs (AMD EPYC).", "pydefect, finite-size charge corrections, 14 runs: 2 s each on 4 vCPUs (Intel Xeon), summing to 28 s.", "Its runs, timed or not, include those on the perfect crystal, and any on an element, but not those behind its hull of competing phases."]}}